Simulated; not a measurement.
{"formula": "MgZnGa3", "space_group": "P2_1/m", "property": "electric field gradients and quadrupole couplings", "method": {"name": "r²SCAN", "program": "dft", "known_error": "In our tests on 74 crystals, 83 quadrupole couplings of various elements lay typically 10% from the measured ones, and within 25% four times in five, though small ones can be far off."}, "notes": ["The gradients are for atoms at rest. Vzz is the tensor's principal value of largest size. A coupling is the size of eQVzz/h, for the isotope's tabulated quadrupole moment Q (Stone, IAEA, INDC(NDS)-0833, 2021). A site's number counts its element's sites in the structure's order."], "caution": "Some of these results are doubtful; see the notes after them.", "values": {"sites": {"Mg": {"Vzz_1e21_V_per_m2": 0.71, "asymmetry": 0.16, "isotope": "25Mg", "quadrupole_coupling_size_MHz": 3.42, "highest_NQR_line_MHz": 1.02}, "Zn": {"Vzz_1e21_V_per_m2": -2.44, "asymmetry": 0.85, "isotope": "67Zn", "quadrupole_coupling_size_MHz": 7.19, "highest_NQR_line_MHz": 1.95}, "Ga1": {"Vzz_1e21_V_per_m2": -3.96, "asymmetry": 0.87, "Vzz_axis": "towards a neighbouring Zn", "isotope": "69Ga", "quadrupole_coupling_size_MHz": 16.4, "highest_NQR_line_MHz": 9.17}, "Ga2": {"Vzz_1e21_V_per_m2": -4.52, "asymmetry": 0.65, "Vzz_axis": "towards a neighbouring Ga", "isotope": "69Ga", "quadrupole_coupling_size_MHz": 18.7, "highest_NQR_line_MHz": 9.98}}}, "structure": {"cell": {"a": 5.898, "b": 5.428, "c": 5.599, "beta": 83.68}, "sites": [["Mg", "2e", 0.1127, 0.25, 0.1128], ["Zn", "2e", 0.9539, 0.25, 0.6279], ["Ga", "2e", 0.6186, 0.25, 0.9471], ["Ga", "4f", 0.3235, 0.5011, 0.6499]], "relaxed_in": "r²SCAN", "starting_structure": "a calculated one from the Alexandria database"}, "ground_state": {"method": "r²SCAN", "program": "dft", "energy_above_hull_meV_per_atom": 87, "magnetic_order": "none"}, "notes_on_the_results": {"notes": ["By Löwdin's projections, Ga1's p orbital along the axis of Vzz holds 0.97 electrons, and the two across it 0.72 each on average; Ga2's p orbital along the axis of Vzz holds 0.93 electrons, and the two across it 0.77 each on average. These counts move charge from anions to cations, so they compare only between sites with like neighbours, and to about 0.03 electron. In our tests such counts followed large changes of a gradient, but not always those of about 10%.", "At Mg and Zn, a coarser mesh of k-points may change the gradient by up to a quarter, or by 0.04 × 10²¹ V/m² where it is small.", "Where the asymmetry is near 1, Vzz's sign and axis say little.", "The remaining notes are on the crystal's structure and ground state.", "The crystal's relaxation moved far from the starting structure."]}, "run_times": {"this_property": ["r²SCAN single point with electric field gradients, 2 runs (10 atoms): 24 s (1,056 k-points) and 34 s (2,200 k-points) on 16 vCPUs (AMD EPYC).", "r²SCAN single point (10 atoms, 504 k-points): 15 s on 16 vCPUs (AMD EPYC).", "Together these used 19 vCPU-minutes."]}}